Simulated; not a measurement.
{"what": "The passage of one Mn atom through monolayer h-BN with no defect, at 6% biaxial tension.", "series": ["Metals through monolayer h-BN with no defect, at 6% biaxial tension (the metal changes)", "Mn through monolayer h-BN with no defect, under biaxial tension (the strain changes)"], "method": "Plane-wave PAW DFT in our DFT code, with a smooth cutoff about 510 eV, Gaussian smearing of 0.01 eV, a dipole correction and a search for lower electronic states at each minimum and top. Structures, and every value that names no other method, are from r²SCAN+rVV10 on Γ alone, at its own lattice constant. The values of HSE06+rVV10, rev-vdW-DF2, RPBE are single points at those structures, and not their own minima or saddles. HSE06's rVV10 has our DFT code's own fitted damping. RPBE has no dispersion. The periodic cell is neutral, with one guest, and the sheet free-standing, with no substrate, metal film or field. Energies are static, with no zero-point or thermal terms, and with collinear spin and no spin–orbit coupling.", "search": "The learned potential PET-MAD-S 1.6 proposed the structures: it dropped the atom on up to ten spots of each face (or of one, where they're alike) and put it at 16 random places in the sheet, all within 2.3 Å of the cell's middle, and relaxed 6 ways through, of which 3 had their minima relaxed in DFT. The minima and tops given here were then relaxed in r²SCAN+rVV10, with every atom free and the cell fixed, the tops by a climbing elastic band. The atom was also dropped on any of the usual sites that those lacked in r²SCAN+rVV10 itself. The path is the lowest over all those hops, which may be joined through copies by symmetry. Hops that looked far lower than the highest weren't climbed. No path was tried on which the atom stays behind in place of one of the sheet's, so a lower route may exist.", "lab_check": "The barriers are unchecked, as we found no measured one for a metal's passage through a known opening. Against related measurements, mostly on supported sheets or bulk crystals, r²SCAN+rVV10 missed two of our marks. Taking a top under the free atom's energy plus 0.3 eV as passable, it gave 4 of 5 reported outcomes (3 of them inferred with DFT's help), but not the only one that was blocked, Au at bilayer silica. For K on graphene it gave a binding 46% (0.46 eV) stronger, and a height just over 7% lower, than those on graphite, against marks of 25% and 7%. It met our marks on 6 bond lengths in graphene's holes (1.2% off on average; 4 are EXAFS fits of N-doped carbon powders) and on adatoms' sites and magnetism (5 of 6 right, but not Co's site).", "known_errors": "The search can miss a lower path or minimum. A second one, with other random starts and twice the effort, moved 5 of 58 random cases' barriers by over 0.1 eV: one down by 0.4 eV (53%), and four up by 8 to 14%. Another learned potential led DFT to a barrier over 0.1 eV lower in 2 of 27 (by 4 to 5%), and to such a deeper minimum in 1 of 28 (by 7% of its binding). Cells about twice as large moved 10 barriers by 0.05 eV on average (1.5% of their mean, but 45% of the smallest), and their binding energies by up to 7%, though the cases that depend most on the k-mesh weren't among them. In 4 cases VASP, on the same structures, differed by up to 0.02 eV in the barrier (at most 8%) and up to 0.13 eV in the binding energy (29% of that one).", "definitions": "A minimum counts if the guest has pulled none of the sheet's atoms from its place, or else only where no other was found. A landing is the lowest such one that an atom dropped from that side relaxed into, which can lie within the sheet, or at which the proposed paths stopped at over 0.5 Å from the middle on that side, if the way from there has the same top. A barrier is the path's top over that landing, so it leaves out the energy to get away again afterwards. The binding energy is the free atom's and the empty sheet's, less that of the deepest minimum that counts, which needn't lie on the path. A height is over the sheet's middle plane, as that lies about the atom. The solid metal is Mn started in its antiferromagnetic γ form, which in r²SCAN+rVV10 slides to bcc.", "empty_sheet": {"cell": "B36N36", "unstrained_lattice_constant_A": 2.499, "faces_are_alike": true, "widest_straight_channel_radius_to_the_nuclei_A": 1.53, "buckling_A": 0.0, "cell_moment_muB": {"r²SCAN+rVV10": 0.0, "HSE06+rVV10": 0.0, "rev-vdW-DF2": 0.0, "RPBE": 0.0}, "highest_filled_and_lowest_empty_level_from_the_upper_vacuum_eV": {"r²SCAN+rVV10": [-6.24, -1.36], "HSE06+rVV10": [-6.78, -1.17]}}, "free_atom_moment_muB": {"r²SCAN+rVV10": 5.0, "HSE06+rVV10": 5.0, "rev-vdW-DF2": 5.0, "RPBE": 5.0}, "outcome": "In r²SCAN+rVV10 the cell's moment is 5 μB at the upper landing and 3 at the top, so the barrier assumes that the spin changes freely on the way.", "energies": {"barrier_from_above_eV": {"r²SCAN+rVV10": 2.86, "HSE06+rVV10": 3.39, "rev-vdW-DF2": 2.69, "RPBE": 3.48}, "binding_energy_eV": {"r²SCAN+rVV10": 0.16, "HSE06+rVV10": 0.17, "rev-vdW-DF2": 0.16, "RPBE": -0.08}, "top_over_the_free_atom_eV": {"r²SCAN+rVV10": 2.7, "HSE06+rVV10": 3.22, "rev-vdW-DF2": 2.54, "RPBE": 3.55}, "deepest_minimum_over_the_solid_metal_eV": {"r²SCAN+rVV10": 3.29}, "top_over_the_solid_metal_eV": {"r²SCAN+rVV10": 6.16}}, "agreement": {"barrier_from_above": "The 4 functionals span 0.79 eV (28% of r²SCAN+rVV10's value), and agree on the sign.", "binding_energy": "The 4 functionals span 0.25 eV (156% of r²SCAN+rVV10's value), and differ in sign.", "top_over_the_free_atom": "The 4 functionals span 1.01 eV (37% of r²SCAN+rVV10's value), and agree on the sign."}, "rates": {"about": "log₁₀ of the passages a second of an atom at the upper landing, by Arrhenius's law with an assumed, and not calculated, attempt frequency of 10¹³ per second. It leaves out getting away on the far side, and the atom's leaving by easier ways.", "at_100_C": {"r²SCAN+rVV10": -25.6, "HSE06+rVV10": -32.8, "rev-vdW-DF2": -23.3, "RPBE": -34.0, "spread_in_decades": 10.7}, "at_400_C": {"r²SCAN+rVV10": -8.4, "HSE06+rVV10": -12.4, "rev-vdW-DF2": -7.1, "RPBE": -13.1, "spread_in_decades": 5.9}}, "landing_from_above": {"height_A": 3.41, "nearest_neighbours_A": {"N": [3.42], "B": [3.7, 3.76, 3.77]}, "guest_hirshfeld_moment_muB": 5.01, "guest_bader_charge_e": 0.05, "largest_move_of_a_sheet_atom_A": 0.02, "cell_moment_muB": {"r²SCAN+rVV10": 5.0, "HSE06+rVV10": 5.0, "rev-vdW-DF2": 5.0, "RPBE": 5.0}, "highest_filled_and_lowest_empty_level_from_the_upper_vacuum_eV": {"r²SCAN+rVV10": [-4.43, -2.67], "HSE06+rVV10": [-4.61, -1.56]}}, "top_of_the_path": {"height_A": 0.0, "nearest_neighbours_A": {"N": [1.93, 1.93, 1.93], "B": [1.99, 1.99, 1.99]}, "guest_hirshfeld_moment_muB": 2.98, "guest_bader_charge_e": 0.95, "sheet_bonds_opened": ["B–N from 1.53 to 2.51 Å", "B–N from 1.53 to 2.51 Å", "B–N from 1.53 to 2.51 Å"], "largest_move_of_a_sheet_atom_A": 0.56, "cell_moment_muB": {"r²SCAN+rVV10": 3.0, "HSE06+rVV10": 3.0, "rev-vdW-DF2": 3.0, "RPBE": 3.0}, "highest_filled_and_lowest_empty_level_from_the_upper_vacuum_eV": {"r²SCAN+rVV10": [-4.74, -2.58], "HSE06+rVV10": [-5.31, -1.99]}, "energy_of_bending_the_sheet_alone_eV": 6.35}, "path": {"about": "From above to below, in r²SCAN+rVV10. Energies count from the landing from above, and the images' include the smearing's entropy.", "steps": [{"minimum_eV": 0.0, "height_A": 3.41, "nearest_neighbours_A": {"N": [3.42], "B": [3.7, 3.76, 3.77]}}, {"hop": "not climbed, as it looked far lower than the highest"}, {"minimum_eV": 0.05, "height_A": 2.16, "nearest_neighbours_A": {"B": [2.21], "N": [2.27]}}, {"hop": "climbed", "top_eV": 2.86, "images_height_A": [2.16, 3.06, 1.28, 0.0, -0.83, -2.15, -3.47, -3.5, -2.16], "images_eV": [0.05, 0.01, 2.33, 2.86, 2.4, 0.06, 0.0, 0.0, 0.05], "images_cell_moment_muB": [5.0, 5.0, 3.0, 3.0, 3.0, 5.0, 5.0, 5.0, 5.0], "its_dips_relaxed": [{"minimum_eV": 0.0, "height_A": -3.45, "nearest_neighbours_A": {"B": [3.65, 3.84], "N": [3.69, 3.76]}}]}, {"minimum_eV": 0.05, "height_A": -2.16, "nearest_neighbours_A": {"B": [2.21], "N": [2.27]}}, {"hop": "not climbed, as it looked far lower than the highest"}, {"minimum_eV": 0.0, "height_A": -3.41, "nearest_neighbours_A": {"N": [3.42], "B": [3.7, 3.76, 3.77]}}], "higher_paths_tops_eV": [3.04, 3.46]}, "structures": {"about": "Cartesian positions in Å, from r²SCAN+rVV10, of the guest and of 24 of the sheet's atoms about its way.", "cell": [[15.896, 0.0, 0.0], [-7.948, 13.767, 0.0], [0.0, 0.0, 14.0]], "empty": ["B 0.00 1.53 0.00", "N 1.32 0.76 0.00", "B -1.32 3.82 0.00", "N 0.00 3.06 0.00", "B 2.65 -3.06 0.00", "B 1.32 -0.76 0.00", "N 2.65 -1.53 0.00", "B 2.65 1.53 0.00", "N 3.97 0.76 0.00", "B 1.32 3.82 0.00", "N 2.65 3.06 0.00", "B 3.97 -0.76 0.00", "N -3.97 0.76 0.00", "B -2.65 -3.06 0.00", "N -1.32 -3.82 0.00", "B -3.97 -0.76 0.00", "N -2.65 -1.53 0.00", "B -2.65 1.53 0.00", "N -1.32 0.76 0.00", "N -2.65 3.06 0.00", "B 0.00 -3.06 0.00", "N 1.32 -3.82 0.00", "B -1.32 -0.76 0.00", "N 0.00 -1.53 0.00"], "landing_from_above": ["Mn -0.01 -1.63 3.40", "B 0.00 1.53 0.00", "N 1.33 0.76 0.00", "B -1.32 3.82 0.00", "N 0.00 3.06 0.00", "B 2.65 -3.06 0.00", "B 1.33 -0.76 -0.01", "N 2.65 -1.53 0.00", "B 2.65 1.53 0.00", "N 3.97 0.77 0.00", "B 1.32 3.82 0.00", "N 2.65 3.06 0.00", "B 3.98 -0.76 0.00", "N -3.97 0.77 0.00", "B -2.65 -3.06 0.00", "N -1.32 -3.82 0.00", "B -3.98 -0.76 0.00", "N -2.65 -1.53 0.00", "B -2.65 1.53 0.00", "N -1.33 0.76 0.00", "N -2.65 3.06 0.00", "B 0.00 -3.06 -0.01", "N 1.32 -3.82 0.00", "B -1.33 -0.76 -0.01", "N 0.00 -1.53 -0.02"], "top_of_the_path": ["Mn 0.00 0.00 0.00", "B -0.36 1.95 0.00", "N 1.80 0.68 0.00", "B -1.42 4.00 0.00", "N -0.06 3.33 0.00", "B 2.72 -3.11 0.00", "B 1.87 -0.66 0.00", "N 2.91 -1.61 0.00", "B 2.88 1.59 0.00", "N 4.17 0.78 0.00", "B 1.34 3.91 0.00", "N 2.70 3.11 0.00", "B 4.18 -0.78 0.00", "N -4.04 0.79 0.00", "B -2.76 -3.23 0.00", "N -1.41 -4.00 0.00", "B -4.05 -0.80 0.00", "N -2.85 -1.71 0.00", "B -2.82 1.70 0.00", "N -1.49 1.22 -0.01", "N -2.76 3.22 0.00", "B -0.06 -3.29 0.00", "N 1.34 -3.89 0.00", "B -1.51 -1.29 0.00", "N -0.31 -1.90 0.01"]}, "run_times": ["relaxation with r²SCAN+rVV10 in our DFT code (2 atoms): 4 s on 8 vCPUs (AMD EPYC).", "starting structures, relaxed by the learned potential PET-MAD-S 1.6 (72 atoms): 60 s on 4 vCPUs (AMD EPYC).", "r²SCAN+rVV10 relaxations in our DFT code, with searches for lower electronic states, 10 runs (72 to 73 atoms): 35 to 577 s each on 16 vCPUs (AMD EPYC, AMD EPYC 9755, Intel Xeon).", "a search for resting places and paths, by the learned potential PET-MAD-S 1.6 (73 atoms): 397 s on 8 vCPUs (AMD EPYC).", "r²SCAN+rVV10 climbing elastic band in our DFT code, with a search for lower electronic states at its top, 4 runs (73 atoms): 1,188 to 3,797 s each on 16 vCPUs (AMD EPYC, Intel Xeon).", "single points in our DFT code, with searches for lower electronic states, by r²SCAN+rVV10, rev-vdW-DF2, RPBE, 4 runs (1 to 73 atoms): 64 to 154 s each on 16 vCPUs (AMD EPYC, AMD EPYC 9755).", "HSE06+rVV10 single point in our DFT code, started from r²SCAN+rVV10's, with searches for lower electronic states, 2 runs (73 atoms): 19 to 22 s each on one H100.", "single points in our DFT code, with searches for lower electronic states, by r²SCAN+rVV10 (72 atoms): 27 s on 16 vCPUs (AMD EPYC).", "HSE06+rVV10 single point in our DFT code, started from r²SCAN+rVV10's, with searches for lower electronic states, 2 runs (1 to 72 atoms): 12 to 25 s each on one H200.", "r²SCAN+rVV10 relaxation of the solid metal in our DFT code (2 atoms): 24 s on 8 vCPUs (AMD EPYC)."]}